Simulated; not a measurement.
{"material": "amorphous Hf₆₉Nb₂₅Bi₆ oxide", "nominal_atomic_percent": {"Bi": 1.94, "Hf": 22.29, "Nb": 8.08, "O": 67.69}, "how_its_cells_were_made": "The learned potential PET-MAD-S 1.6 cooled 6 melts of about 99 atoms (starting temperature 4200 to 4500 K) at 92 to 98 K/ps, with its pressure corrected to DFT's, to 45% of their starting temperature, and then to 300 K in a few ps. VASP, in r²SCAN+rVV10 without spin, then relaxed each glass's atoms and volume at 0 K. Springs kept the hot anions from pairing. So fast a quench leaves more disorder than a real glass has, and the composition may really crystallise or unmix.", "cells": 6, "density": {"method": "The volume that VASP's r²SCAN+rVV10 gave after the learned potential's quench.", "known_error": "It was 4% from the measured density (root mean square) in 45 oxide glasses and dense films.", "g_per_cm3": 7.89}, "thermal_conductivity": {"method": "Calculated by the harmonic theory of Allen and Feldman, in r²SCAN+rVV10 without spin, by our plane-wave PAW DFT code. That relaxed each cell's atoms again at its volume, to 0.003 eV/Å, and found its force constants by perturbation theory, at 500 eV and Γ. They were interpolated to 4×4×4 wavevectors, with the long-ranged forces of the Born charges. A mode's diffusivity sums its couplings to the others by the heat flux, and we gave that sum's delta function a Gaussian's standard deviation of 1.1 meV, which is four spacings of the lower half of the modes. The modes have Bose–Einstein statistics, and the structure is frozen at every temperature. Anharmonicity, the long free paths of sound waves, any electrons' heat and a film's interfaces are left out.", "known_error": "It usually reads low, and it failed its check on films. For about 55 bulk oxide glasses at room temperature, it gave a median 0.8 of the measured value, and 0.65 to 1.1 for eight in ten. About a quarter of those were measured as diffusivities, which we multiplied by our own heat capacities. For 19 oxide and nitride films the median was 0.8 too, but that range was 0.5 to 1.6, and it predicted the changes between one laboratory's films no better than assuming none. In–Zn and In–Ga–Zn oxides read 0.45 to 0.75, and no oxide of Hf or Zr could be checked. Other temperatures are nearly unchecked, and the cold values can be much lower still, as Si₃N₄'s was at 100 K.", "numerical_tests": "In tests on three to fourteen oxide cells each, other k-points, a higher cutoff or HSE06 moved the value at 300 K by under 2%. Twice the atoms moved Al₂O₃'s by 2%, and SiO₂'s by −1 ± 8%. VASP's force constants, with our own sum, agreed within 3% in two cells.", "cautions": ["Some of these results are doubtful; see the notes after them."], "at_300_k_w_per_m_k": 0.747, "its_standard_error_over_the_cells": 0.01, "by_cell_at_300_k_w_per_m_k": {"1": 0.756, "2": 0.792, "3": 0.753, "4": 0.712, "5": 0.7, "6": 0.769}, "thermal_diffusivity_at_300_k_mm2_per_s": 0.312, "by_temperature_w_per_m_k": {"100 K": 0.362, "150 K": 0.5, "200 K": 0.608, "250 K": 0.688, "300 K": 0.747, "400 K": 0.823, "500 K": 0.865, "600 K": 0.891}, "notes_on_the_results": {"cautions": ["In cell 4, the Bragg reflections are near or over our limit for a glass, so there may be some crystalline order.", "In cell 1, some interpolated modes away from Γ are imaginary, and are left out."]}}, "minimum_thermal_conductivity": {"method": "Cahill and Pohl's formula, for comparison, with the speeds of sound from Voigt's averages of VASP's r²SCAN+rVV10 elastic constants. For those a learned potential proposed how the ions follow a strain.", "known_error": "For about 75 oxides and nitrides, the value at 300 K was a median 1.0 times the measured one, and 0.7 to 1.6 for eight in ten. Such cells' Young's moduli average about a fifth under the measured ones, so the speeds are probably a tenth low.", "longitudinal_and_transverse_speeds_km_per_s": [4.52, 2.39], "at_300_k_w_per_m_k": 0.85, "at_high_temperature_w_per_m_k": 0.93}, "thermodynamics": {"method": "Our harmonic sums over the same r²SCAN+rVV10 modes of our DFT code, at constant volume.", "known_error": "They weren't checked against measurements. They leave out anharmonicity, expansion, the glass transition and the configurational entropy.", "heat_capacity_j_per_g_k": {"100 K": 0.13, "150 K": 0.192, "200 K": 0.24, "250 K": 0.276, "300 K": 0.303, "400 K": 0.337, "500 K": 0.357, "600 K": 0.369}, "vibrational_entropy_at_300_k_j_per_k_and_mole_of_atoms": 20.4, "zero_point_energy_mev_per_atom": 68.0}, "vibrations": {"method": "Our sums over the same harmonic r²SCAN+rVV10 modes and Allen–Feldman diffusivities of our DFT code, with the cells pooled. A participation ratio is 1 where all atoms share a mode's energy equally.", "known_error": "They weren't checked against measurements. In four cells of various glasses, VASP's wavenumbers agreed within about 5 cm⁻¹ (root mean square). So small a cell describes the lowest band poorly, and overstates a localised mode's participation ratio.", "columns": ["per cent of the modes", "their mean diffusivity in mm²/s", "per cent of the conductivity at 300 K", "their mean participation ratio at Γ", "per cent of the infrared intensity at Γ, by the Born charges of every cell"], "by_wavenumber_per_cm": {"0 to 50": [2.1, 0.717, 6.3, 0.16, 0.1], "50 to 100": [8.3, 0.421, 14.7, 0.22, 0.7], "100 to 150": [9.6, 0.352, 13.9, 0.28, 1.5], "150 to 200": [9.1, 0.291, 10.6, 0.35, 2.9], "200 to 250": [8.7, 0.244, 8.2, 0.36, 5.9], "250 to 300": [7.4, 0.257, 7.0, 0.36, 9.0], "300 to 350": [6.9, 0.271, 6.5, 0.35, 12.1], "350 to 400": [6.9, 0.288, 6.5, 0.34, 11.6], "400 to 450": [6.6, 0.284, 5.7, 0.33, 10.0], "450 to 500": [6.4, 0.273, 4.9, 0.3, 9.9], "500 to 550": [5.8, 0.27, 4.0, 0.27, 9.6], "550 to 600": [4.9, 0.276, 3.1, 0.25, 6.6], "600 to 650": [4.1, 0.301, 2.6, 0.25, 5.7], "650 to 700": [3.4, 0.351, 2.2, 0.26, 4.3], "700 to 750": [2.9, 0.341, 1.7, 0.26, 3.4], "750 to 800": [2.6, 0.286, 1.1, 0.22, 2.6], "800 to 850": [2.1, 0.192, 0.5, 0.14, 2.0], "850 to 900": [1.6, 0.144, 0.3, 0.08, 1.5], "900 to 950": [0.5, 0.073, 0.0, 0.03, 0.6]}}, "dielectric_response": {"method": "Perturbation theory in r²SCAN+rVV10 by our DFT code, on a shifted 2×2×2 mesh, with the ions' part from the harmonic modes at Γ. One soft mode can dominate that part in a cell, so these are medians over every cell.", "known_error": "These weren't themselves checked against measurements. In 356 oxide cells both constants were a median 2% above those of a method in VASP, whose static constant erred by about 25% against measured oxides. That one was 1.6 to 1.8 times too high for five of nine films with much La or Zr, and only 0.4 to 0.6 of the four highest measured constants, those of Nb₂O₅, SrTa₂O₆, LaLuO₃ and a bismuth borate.", "electronic_dielectric_constant": 4.48, "static_dielectric_constant": 21.4, "mean_born_charges_e": {"Bi": 4.38, "Hf": 5.11, "Nb": 5.71, "O": -2.48}}, "run_times": ["r²SCAN+rVV10 relaxation, perturbation theory with a field and Allen–Feldman sums in our DFT code, 6 runs (99 atoms): 720 to 879 s each on 16 vCPUs (AMD EPYC)."]}